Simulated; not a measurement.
{"formula": "Rb2NaGaAs2", "space_group": "Ibam", "property": "band gap", "method": {"name": "HSE06, without phonons or spin–orbit coupling, but for the values that name the coupling", "program": "dft", "known_error": "In our tests on 150 semiconductors to which it gave 1 to 4 eV, HSE06 missed the measured gap by 0.3 eV on average, and was up to about 1 eV too narrow in ionic ones."}, "notes": ["HSE06's band edges were sought on its k-mesh, at points where the ground state's bands lie at or near their edges, and where its own levels pointed to a narrower gap. So a place that symmetry doesn't fix is usually taken from those bands, and is only rough.", "Coordinates of k are in the reciprocal axes of the conventional cell."], "values": {"band_gap_eV": 1.6, "gap_type": "indirect, but nearly direct", "valence_top_at": "near k = (0, 0.67, 0)", "conduction_bottom_at": "Γ", "least_direct_gap_eV": 1.62, "least_direct_gap_at": "Γ", "band_gap_with_spin_orbit_eV": 1.56}, "structure": {"cell": {"a": 6.783, "b": 15.33, "c": 6.604}, "sites": [["Rb", "8j", 0.2352, 0.1726, 0], ["Na", "4a", 0, 0, 0.25], ["Ga", "4b", 0.5, 0, 0.25], ["As", "8j", 0.2021, 0.4101, 0]], "relaxed_in": "r²SCAN+rVV10", "starting_structure": "a calculated one, made by putting other elements into a structure from the Materials Project or the Crystallography Open Database and relaxing it with the learned potential PET-OMat"}, "ground_state": {"method": "r²SCAN+rVV10", "program": "dft", "energy_above_hull_meV_per_atom": 0, "band_gap_eV": 1.33, "magnetic_order": "none"}, "notes_on_the_results": {"notes": ["At their nearest, the two edges' k-points lie 0.27 Å⁻¹ apart.", "The gap with spin–orbit coupling is HSE06's, less the 0.04 eV that the coupling takes from the gap in r²SCAN on this structure."]}, "run_times": {"this_property": ["HSE06 single point with band energies (12 atoms, 48 k-points, bands at 5 k-points): 44 s on 16 vCPUs (Intel Xeon).", "r²SCAN single point, 2 runs (12 atoms): 15 s (32 k-points) and 27 s (120 k-points) on 4 vCPUs (Intel Xeon).", "r²SCAN single point with band energies (12 atoms, 32 k-points, bands at 61 k-points): 12 s on 16 vCPUs (Intel Xeon).", "r²SCAN single point with band energies (12 atoms, 32 k-points, bands at 15 k-points): 32 s on 4 vCPUs (Intel Xeon).", "r²SCAN+SOC single point with band energies (12 atoms, 32 k-points, with a search for the band edges over many further k-points): 22 s on 16 vCPUs (Intel Xeon).", "Together these used 26 vCPU-minutes.", "Of these, the runs added for a study of the band edges with spin–orbit coupling (methods run: r²SCAN, r²SCAN+SOC) used 14 vCPU-minutes.", "A calculation may also rest on runs that weren't added for it."]}}